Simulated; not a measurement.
{"formula": "In4As3P", "space_group": "P-43m", "property": "effective masses", "method": {"name": "r²SCAN+rVV10 without spin–orbit coupling or phonons, as the bare bands' conductivity masses, averaged over each edge's carriers at 300 K", "program": "The DFT code and BoltzTraP2 26.3.1", "known_error": "In our tests against HSE06 with spin–orbit coupling, r²SCAN's mean masses were 8% off for the electrons of 12 semiconductors and 13% off for the holes of nine, which were mostly too light."}, "notes": ["The distance to the next band is the least at one k-point, among the states within 0.1 eV of the edge.", "A density-of-states mass gives the effective density of states at 300 K, and can lie under the conductivity mass where a band isn't parabolic.", "Spin–orbit coupling on its heavy atoms can change the masses markedly.", "Spin–orbit coupling splits a degenerate valence top, and in our tests on nine cubic crystals made the holes' density-of-states mass 1.8 times lighter."], "caution": "The crystal's structure or ground state is in some doubt; see the notes after the results.", "structure": {"cell": {"a": 6.032}, "sites": [["In", "4e", 0.246, 0.246, 0.246], ["As", "3c", 0, 0.5, 0.5], ["P", "1a", 0, 0, 0]], "relaxed_in": "r²SCAN+rVV10", "starting_structure": "an ordered model of a disordered alloy, made by putting other elements into a structure from the Materials Project or the Crystallography Open Database and relaxing it with the learned potential PET-OMat"}, "values": {"electron_mass_mₑ": 0.033, "electron_density_of_states_mass_mₑ": 0.028, "effective_density_of_conduction_states_at_300_K_per_cm3": 1.2e+17, "conduction_bottom_at": "Γ", "distance_to_the_next_conduction_band_eV": 1.28, "hole_mass_mₑ": 0.44, "hole_density_of_states_mass_mₑ": 1.4, "effective_density_of_valence_states_at_300_K_per_cm3": 4e+19, "valence_top_at": "Γ", "distance_to_the_next_valence_band_eV": 0.0}, "ground_state": {"method": "r²SCAN+rVV10", "program": "dft", "energy_above_hull_meV_per_atom": 3, "magnetic_order": "none"}, "notes_on_the_results": {"notes": ["Three bands meet at the valence top.", "The remaining notes are on the crystal's structure and ground state.", "In r²SCAN+rVV10, a gap as narrow as this crystal's is often half the real one, or less."]}, "run_times": {"this_property": ["r²SCAN+rVV10 single point with band energies, 2 runs (8 atoms, 5×5×5 k-mesh): 8 s (bands at 19 k-points) and 19 s (bands at 79 k-points) on 4 vCPUs (AMD EPYC).", "r²SCAN+rVV10 single point with band energies, 4 runs (8 atoms, 5×5×5 k-mesh): from 7 s (bands at 246 k-points) to 15 s (bands at 320 k-points) on 16 vCPUs (AMD EPYC), summing to 45 s.", "BoltzTraP2, band interpolation and Boltzmann transport (8 atoms, 4 bands, 437 irreducible k-points): 7 s on 4 vCPUs (Intel Xeon).", "Together these used 14 vCPU-minutes."]}}